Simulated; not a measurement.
{"formula": "HfZrS4", "space_group": "C2/m", "property": "orbital make-up of the electronic states", "method": {"name": "r²SCAN+rVV10, with Löwdin's projections of the states", "program": "our DFT code", "known_error": "In our tests on 61 crystals, our DFT code and VASP agreed within 0.05 eV on a centre and 1 point on a share nine times in ten, but another choice of orbitals often changes a share by 10 to 60% of itself, and typically moves a centre by 0.1 eV, or by 0.3 for an early metal's d and 0.7 for a metal's p."}, "notes": ["Our DFT code projects the states on free atoms' orbitals, made orthogonal by Löwdin's method, and our own script averages over energy, so counts and shares are approximate.", "A shell's centre is the mean energy of the middle 80% of its filled states, over all its element's atoms, and its marks are the means around their 10% and 90% points. Its count includes its share of the bonds, so a formally empty shell has one too.", "Energies are from the valence-band top, and states are counted down to −17 eV. A shell may have gaps between its marks, so its centre is a mean and needn't be a level. Weight in a distant band can pull a mark far out, and the centre too.", "The shares of the highest filled and the lowest empty state are means over any states that are degenerate with them. Those within 0.3 eV can differ, since a flatter band nearby can outweigh that state.", "The rest of the states lies in shells that aren't named, such as most elements' outer s, or in no orbital, as between the atoms. Most metals' empty p shells aren't projected on, so their neighbours' counts and shares take in part of that weight.", "These states are calculated without spin–orbit coupling, which would split Hf 5d.", "The remaining notes are on the crystal's structure and ground state.", "The gap in r²SCAN+rVV10 is typically 20 to 30% too narrow, by our tests."], "structure": {"cell": {"a": 12.184, "b": 3.655, "c": 6.333, "beta": 99.98}, "sites": [["Hf", "2a", 0, 0, 0], ["Zr", "2d", 0, 0.5, 0.5], ["S", "4i", 0.1201, 0, 0.3706], ["S", "4i", 0.3804, 0, 0.1241]], "relaxed_in": "r²SCAN+rVV10", "starting_structure": "a calculated one from the Alexandria database"}, "values": {"filled_shells": {"Hf 5d": {"electrons_per_atom": 2.6, "centre_eV": null, "lower_mark_eV": null, "upper_mark_eV": -1.7}, "Zr 4d": {"electrons_per_atom": 2.6, "centre_eV": null, "lower_mark_eV": null, "upper_mark_eV": -1.6}, "S 3p": {"electrons_per_atom": 4.6, "centre_eV": -2.35, "lower_mark_eV": -3.9, "upper_mark_eV": -0.8}}, "shares_within_0.3_eV_of_the_valence_band_top_percent": {"S 3p": 96, "Zr 4d": 1, "Hf 5d": 1, "the rest": 2}, "shares_within_0.3_eV_of_the_conduction_band_bottom_percent": {"Zr 4d": 46, "Hf 5d": 28, "S 3p": 19, "the rest": 8}, "shares_of_the_highest_filled_state_percent": {"S 3p": 98, "the rest": 2}, "shares_of_the_lowest_empty_state_percent": {"Zr 4d": 50, "Hf 5d": 25, "S 3p": 17, "the rest": 7}}, "ground_state": {"method": "r²SCAN+rVV10", "program": "our DFT code", "energy_above_hull_meV_per_atom": 8, "magnetic_order": "none"}, "notes_on_the_results": {"notes": ["Part of Hf 5d lies far down, among the s bands, which pull its lower mark down to −11.6 eV, and can pull its centre too, which comes out at −3.79 eV, so neither is given as a value.", "Part of Zr 4d lies far down, among the s bands, which pull its lower mark down to −10.1 eV, and can pull its centre too, which comes out at −3.44 eV, so neither is given as a value."]}, "run_times": {"this_property": ["Our DFT code, r²SCAN+rVV10 single point with density of states (6 atoms, 196 k-points, 2,304-point k-mesh for the density of states): 20 s on 16 vCPUs (AMD EPYC)."]}}